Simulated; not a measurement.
{"formula": "AgIn2SbTe2", "space_group": "Cmc2_1", "property": "spin–orbit splittings at the band edges", "method": {"name": "r²SCAN with spin–orbit coupling", "program": "dft", "known_error": "In our tests on 11 semiconductors with no atom heavier than tellurium, r²SCAN's split-off energies were typically 5% under the measured ones (in Carrier and Wei, arXiv:cond-mat/0403409), while its gaps are usually too narrow, and its spin splittings have had only one test against measurement (Sakano et al., arXiv:1205.3005)."}, "notes": ["The bands, and so the gap, were made self-consistent with spin–orbit coupling, with no atom moved.", "Coordinates of k are in the reciprocal axes of the conventional cell.", "The remaining notes are on the crystal's structure and ground state.", "r²SCAN+rVV10 puts Cu's and Ag's filled d levels too high, so such a compound's gap is typically 0.6 to 1.1 eV too narrow, and can close."], "caution": "Some of these results are doubtful; see the notes after them.", "structure": {"cell": {"a": 13.727, "b": 7.895, "c": 7.571}, "sites": [["Ag", "4a", 0, 0.1789, 0], ["In", "8b", 0.154, 0.3202, 0.4859], ["Sb", "4a", 0, 0.1376, 0.3532], ["Te", "8b", 0.168, 0.3369, 0.8666]], "relaxed_in": "r²SCAN+rVV10", "starting_structure": "a calculated one from the Alexandria database"}, "values": {"r²SCAN_gap_without_the_coupling_eV": 0.25, "r²SCAN_gap_with_the_coupling_eV": 0.17, "valence_top_at": "near k = (0.05, 0.07, 0)", "conduction_bottom_at": "near k = (0, 0.03, 0)", "valence_spin_splitting_meV": 150, "conduction_spin_splitting_meV": 60, "conduction_spin_splitting_coefficient_α_eV_Å": 1.5}, "ground_state": {"method": "r²SCAN+rVV10", "program": "dft", "energy_above_hull_meV_per_atom": 85, "magnetic_order": "none"}, "notes_on_the_results": {"notes": ["r²SCAN's gap with the coupling, 0.17 eV, is well under HSE06's with spin–orbit coupling, 0.35, which can make the spin splittings many times too large.", "Without the coupling, neither edge is a threefold level that lies clear of the other bands, so no split-off energy is given.", "Spins at the valence edge: the band's two branches lie 145 meV apart. The edge lies 0.059 Å⁻¹ from Γ, where time reversal makes them meet, and 164 meV higher than the band there. That is more than the splitting, so the edge has been moved by something else, and no linear coefficient describes it.", "Spins at the conduction edge: the band's two branches lie 60 meV apart. The edge lies 0.021 Å⁻¹ from Γ, where time reversal makes them meet, and 17 meV lower than the band there. Near Γ they part by 2αk, with a linear coefficient α of 1.50 eV Å along [0 1 0], 0.93 along [1 0 0], and next to nothing at right angles to both. The spins circle round the point at right angles to k, in Rashba's pattern. Their component along any one axis makes up at most 76% of their squared length, with each direction of k weighted by its splitting squared. But the spin–orbit field that splits the branches keeps less to one axis than the spins do, since they follow it more fully along some axes than along others. The field's share, which is the largest α² over the sum of α² along α's three principal axes, is 72%, and counts as the overall share. Rashba's pattern makes up 92% of the spins' squared length, with the same weights."]}, "run_times": {"this_property": ["r²SCAN single point, 2 runs (12 atoms): 17 s (3×3×3 k-mesh) and 32 s (96 k-points) on 4 vCPUs (AMD EPYC).", "r²SCAN single point with band energies (12 atoms, 72 k-points, bands at 76 k-points): 24 s on 16 vCPUs (AMD EPYC).", "r²SCAN single point with band energies, 5 runs (12 atoms, 72 k-points): from 34 s (bands at 7 k-points) to 37 s (bands at 10 k-points) on 4 vCPUs (AMD EPYC), summing to 2.9 min.", "r²SCAN+SOC single point with band energies (12 atoms, 36 k-points, with a search for the band edges over many further k-points): 1.9 min on 16 vCPUs (AMD EPYC).", "Together these used 52 vCPU-minutes."]}}